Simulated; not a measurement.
{"material": "amorphous SiO₂/largely crystalline HfO₂ with an oxide layer of Tl, at 3.6×10¹⁴ cations/cm²", "family": "thinner and thicker dipole layers between amorphous silica and largely crystalline hafnia", "design": {"dopant": "Tl", "codopant": null, "share": 50, "cations": 4}, "added_cations_1e14_per_cm2": {"Tl": 3.63}, "method": "Learned potentials made this structure. NEP89 quenched the two films, and PET-MAD relaxed them, and then, with every mass set to 25 u, melted the middle of the stack at 5000 K, held it at 3200 K for 4.5 ps, cooled it to 1400 K in 9 ps and then to 100 K, and relaxed it. r²SCAN at 500 eV (PAW, Γ point, dipole correction) then relaxed it for up to 12 steps, towards 0.12 eV/Å. Atoms tagged 0 stayed where the potentials put them, and those tagged 2 moved as one body. The undoped stacks' and crystalline oxides' values were calculated beforehand in the DFT code, with the same PAW files. A threshold shift is the vacuum step of a blank, which is the same stack with a layer of HfO₂, less this stack's. The blank's layer has as many cations as this one. What HSE06 adds to the blank is taken from a blank with eight. No cell was tested for whether bonds still join the silica to the hafnia.", "check_against_measurements": "At this dose the method failed its check. With La, Al and Y, mean shifts from the blank were 0.165 V off, where predicting no shift gives 0.166, though the three came out in the measured order. From the stack with no layer, which wasn't the check's zero, they were 0.05 V off. The measured values were interpolated or scaled from other doses, and the other elements and quantities are unchecked at this one. No measured shift was compared for Tl.", "limits": "There is no silicon channel, gate metal or fixed charge, and the layer was put at the interface by hand. The potentials have no explicit long-range electrostatics. PET-MAD's energies favour large dipoles more than r²SCAN's do, so it probably exaggerates differences between layers. The slab's free faces can set its gap. The melt's height is fixed by an assumed volume for each oxide, which the added thickness mostly repeats.", "note": "This is one small glass. Its step scatters from glass to glass by 0.6 to 1.2 V, depending on the layer, so only the mean of many is a prediction. A state's shares are as the DFT code divides it among the atoms, and another division would give other shares.", "zero_of_the_shifts": "The blank only adds HfO₂ to HfO₂, which should shift nothing, yet its vacuum step lies 0.21 ± 0.05 V from that of the stack with no layer, for an unknown cause. So the zero of these shifts is unsure by about that much, and those from the blank were mostly more negative than the measured ones.", "threshold_shift_of_all_cells_V": {"mean": -0.675, "standard_error": 0.078, "cells": 127, "mean_from_the_stack_with_no_layer": -0.463}, "r2SCAN": {"vacuum_step_hafnia_less_silica_eV": -2.041, "slab_gap_eV": 1.674, "highest_filled_state_shares": {"Si": 0.05, "O": 0.57, "Hf": 0.0, "Tl": 0.37}, "lowest_empty_state_shares": {"Si": 0.0, "O": 0.39, "Hf": 0.61, "Tl": 0.0}, "threshold_shift_V": 1.375, "largest_force_left_eV_per_angstrom": 0.039, "dopants": {"Tl": {"effective_coordination_number": 5.03, "oxygen_bond_angstrom": 2.704, "share_of_its_oxygens_on_Si": 0.9, "share_of_its_oxygens_on_Hf": 0.24}}, "Si_O_Si_bridges": 44, "oxygens_on_one_Si": 8, "O_O_bonds": 0}, "structure_from_the_learned_potentials": {"cell_angstrom": [10.5, 10.5, 28.0], "elements": "Si O Si O O O O O O Si O O Si O O O Si O O O Si O O O Si O O O O O Si O Si Si Si Si Si Si O O O O O Si Si O O O Si O O Si O Si Si O O Si O Si O O O O Si O O O O O Si O O O O Hf O O O O Hf O O Hf O Hf Hf O O O O O Hf O Hf O Hf O Hf Hf Hf O Hf O Hf O Hf O Hf O O Hf O O Hf O Hf O O O O O O Hf Hf Hf Hf O O O O Hf O O O O O O O O O Hf O O Tl O Tl O Tl Tl", "tags": "110101100111101110000000111110101111000111001001001010011001101110010001122221121222121211112112111212122211222112112211121112211222222211112212111111", "positions_angstrom": [[9.938, 3.401, 13.773], [8.784, 2.488, 13.038], [9.562, 9.841, 6.687], [8.851, 6.6, 12.75], [8.583, 8.67, 6.079], [0.427, 3.517, 12.439], [0.86, 0.868, 11.847], [3.155, 3.699, 8.242], [9.185, 4.072, 5.982], [4.363, 7.045, 10.734], [1.441, 9.262, 10.275], [9.462, 9.155, 16.85], [7.055, 8.06, 9.907], [2.905, 9.26, 7.975], [3.249, 0.578, 9.897], [5.436, 3.437, 9.783], [2.895, 9.567, 9.548], [1.441, 1.63, 7.678], [7.373, 2.01, 6.162], [2.531, 6.176, 7.692], [7.741, 3.559, 6.613], [5.068, 5.57, 7.972], [2.299, 7.861, 5.752], [6.284, 1.317, 8.433], [1.123, 9.738, 11.787], [1.222, 2.908, 9.998], [8.544, 7.796, 10.535], [4.829, 3.553, 15.19], [6.89, 0.767, 12.46], [8.574, 0.166, 7.704], [6.473, 9.768, 12.102], [7.752, 3.458, 8.269], [3.774, 8.562, 13.19], [6.732, 2.663, 9.284], [6.247, 3.732, 14.408], [7.419, 2.264, 12.224], [7.122, 0.737, 7.177], [2.515, 6.272, 6.075], [0.587, 4.054, 7.698], [2.351, 9.287, 12.775], [6.208, 3.169, 12.837], [3.93, 8.45, 10.102], [2.121, 0.061, 5.774], [1.067, 1.28, 6.109], [8.236, 5.995, 14.162], [4.037, 5.784, 5.598], [10.129, 0.573, 5.775], [10.259, 8.934, 12.265], [3.575, 5.255, 8.526], [0.416, 9.106, 7.199], [6.776, 5.256, 14.141], [7.108, 8.424, 6.778], [9.366, 4.811, 14.331], [5.492, 5.781, 6.412], [1.964, 9.177, 6.649], [6.563, 9.505, 10.497], [4.997, 9.534, 12.683], [1.657, 3.068, 8.414], [7.347, 8.009, 8.338], [1.348, 2.429, 11.585], [5.985, 6.957, 10.47], [6.373, 9.893, 6.619], [3.963, 7.149, 12.324], [3.581, 5.768, 10.082], [8.888, 8.07, 12.1], [0.985, 2.749, 5.4], [1.237, 5.369, 5.526], [7.686, 2.455, 10.628], [6.233, 7.219, 6.146], [6.572, 4.59, 6.086], [0.334, 4.105, 6.097], [8.049, 7.236, 15.145], [7.642, 8.869, 12.783], [2.43, 8.135, 20.78], [0.667, 3.201, 22.595], [4.179, 7.021, 21.066], [5.924, 5.614, 20.581], [9.388, 1.284, 16.895], [4.181, 1.537, 18.885], [7.683, 0.394, 22.532], [5.957, 10.452, 18.433], [4.175, 3.205, 22.593], [0.673, 0.392, 22.537], [4.172, 1.77, 21.068], [7.377, 2.902, 15.196], [0.679, 7.018, 21.073], [9.63, 5.456, 18.45], [7.67, 3.204, 22.591], [9.138, 3.776, 17.52], [9.706, 6.7, 16.996], [0.689, 9.508, 18.795], [0.642, 1.545, 18.829], [9.421, 4.354, 22.168], [5.889, 1.304, 16.908], [5.737, 5.543, 18.446], [2.417, 0.358, 20.583], [9.37, 10.492, 18.5], [2.428, 6.907, 16.914], [7.654, 2.466, 17.104], [2.421, 4.353, 22.168], [2.429, 0.265, 18.383], [5.922, 2.886, 20.773], [0.723, 8.16, 17.324], [4.171, 5.645, 22.534], [0.669, 1.768, 21.066], [4.185, 8.453, 22.595], [7.673, 7.857, 17.024], [0.728, 6.811, 18.983], [5.924, 4.355, 22.162], [7.678, 8.454, 22.592], [5.929, 8.138, 20.771], [4.166, 8.212, 16.751], [0.237, 2.748, 15.008], [9.422, 5.614, 20.587], [2.47, 5.674, 18.488], [0.981, 4.38, 18.004], [9.432, 9.606, 22.164], [9.432, 8.136, 20.779], [3.916, 4.389, 18.047], [7.692, 9.3, 18.677], [6.071, 9.156, 16.752], [0.683, 8.451, 22.6], [5.739, 6.718, 16.872], [4.4, 2.685, 17.112], [0.479, 2.651, 17.062], [7.674, 1.77, 21.062], [5.932, 9.603, 22.163], [7.682, 6.429, 18.704], [4.136, 9.514, 18.406], [5.926, 0.361, 20.581], [7.67, 5.646, 22.54], [7.678, 7.021, 21.067], [4.175, 0.394, 22.536], [2.42, 2.882, 20.783], [9.427, 0.361, 20.576], [2.415, 5.61, 20.585], [2.236, 9.467, 16.771], [2.464, 1.917, 16.935], [4.165, 6.811, 18.97], [6.277, 3.755, 17.778], [0.673, 5.643, 22.545], [2.43, 9.603, 22.168], [7.679, 1.39, 18.909], [9.421, 2.888, 20.774], [2.88, 4.758, 13.842], [3.912, 8.283, 14.754], [9.526, 4.948, 10.092], [2.815, 2.725, 12.177], [9.303, 0.001, 14.637], [4.457, 1.912, 11.045]]}, "structure_after_r2SCAN": {"cell_angstrom": [10.5, 10.5, 28.0], "elements": "Si O Si O O O O O O Si O O Si O O O Si O O O Si O O O Si O O O O O Si O Si Si Si Si Si Si O O O O O Si Si O O O Si O O Si O Si Si O O Si O Si O O O O Si O O O O O Si O O O O Hf O O O O Hf O O Hf O Hf Hf O O O O O Hf O Hf O Hf O Hf Hf Hf O Hf O Hf O Hf O Hf O O Hf O O Hf O Hf O O O O O O Hf Hf Hf Hf O O O O Hf O O O O O O O O O Hf O O Tl O Tl O Tl Tl", "tags": "110101100111101110000000111110101111000111001001001010011001101110010001122221121222121211112112111212122211222112112211121112211222222211112212111111", "positions_angstrom": [[10.18, 3.31, 13.718], [8.977, 2.526, 12.94], [9.562, 9.841, 6.687], [9.052, 6.444, 12.689], [8.583, 8.67, 6.079], [0.695, 3.414, 12.444], [0.93, 0.756, 11.844], [3.155, 3.699, 8.242], [9.185, 4.072, 5.982], [4.437, 7.104, 10.66], [1.53, 9.024, 10.328], [9.744, 8.931, 16.826], [7.164, 8.023, 9.918], [2.905, 9.26, 7.975], [2.995, 0.592, 9.903], [5.452, 3.49, 9.812], [2.889, 9.57, 9.545], [1.441, 1.63, 7.678], [7.373, 2.01, 6.162], [2.531, 6.176, 7.692], [7.741, 3.559, 6.613], [5.068, 5.57, 7.972], [2.299, 7.861, 5.752], [6.284, 1.317, 8.433], [1.262, 9.638, 11.793], [1.2, 2.882, 9.981], [8.662, 7.688, 10.5], [5.147, 3.374, 15.245], [7.395, 0.606, 12.6], [8.574, 0.166, 7.704], [6.694, 9.726, 12.15], [7.752, 3.458, 8.269], [3.95, 8.536, 13.168], [6.678, 2.692, 9.299], [6.538, 3.578, 14.416], [7.589, 2.16, 12.178], [7.122, 0.737, 7.177], [2.515, 6.272, 6.075], [0.587, 4.054, 7.698], [2.523, 9.283, 12.806], [6.41, 3.022, 12.89], [4.073, 8.549, 10.06], [2.121, 0.061, 5.774], [1.067, 1.28, 6.109], [8.513, 5.857, 14.125], [4.037, 5.784, 5.598], [10.129, 0.573, 5.775], [10.406, 8.802, 12.3], [3.575, 5.255, 8.526], [0.416, 9.106, 7.199], [7.066, 5.106, 14.182], [7.108, 8.424, 6.778], [9.675, 4.725, 14.342], [5.492, 5.781, 6.412], [1.964, 9.177, 6.649], [6.768, 9.472, 10.545], [5.253, 9.458, 12.817], [1.657, 3.068, 8.414], [7.347, 8.009, 8.338], [1.534, 2.287, 11.505], [6.056, 6.949, 10.445], [6.373, 9.893, 6.619], [4.071, 7.172, 12.257], [3.585, 5.852, 10.052], [9.04, 7.931, 12.062], [0.985, 2.749, 5.4], [1.237, 5.369, 5.526], [7.755, 2.387, 10.582], [6.233, 7.219, 6.146], [6.572, 4.59, 6.086], [0.334, 4.105, 6.097], [8.353, 7.107, 15.108], [7.787, 8.674, 12.779], [2.727, 7.867, 20.722], [0.964, 2.933, 22.537], [4.476, 6.753, 21.008], [6.222, 5.347, 20.523], [9.68, 1.063, 16.862], [4.482, 1.288, 18.844], [7.98, 0.126, 22.474], [6.229, 10.23, 18.365], [4.472, 2.937, 22.535], [0.971, 0.124, 22.479], [4.47, 1.502, 21.01], [7.687, 2.753, 15.198], [0.976, 6.75, 21.015], [9.934, 5.238, 18.374], [7.968, 2.936, 22.533], [9.433, 3.53, 17.538], [10.012, 6.466, 16.927], [0.984, 9.271, 18.75], [0.933, 1.313, 18.785], [9.719, 4.086, 22.11], [6.182, 1.086, 16.855], [6.03, 5.321, 18.377], [2.715, 0.09, 20.525], [9.662, 10.262, 18.433], [2.738, 6.709, 16.88], [7.947, 2.248, 17.067], [2.718, 4.085, 22.11], [2.712, 0.056, 18.31], [6.22, 2.618, 20.715], [1.009, 7.954, 17.255], [4.469, 5.377, 22.476], [0.966, 1.5, 21.008], [4.483, 8.185, 22.537], [7.955, 7.661, 16.972], [1.024, 6.585, 18.928], [6.221, 4.087, 22.104], [7.976, 8.186, 22.534], [6.227, 7.87, 20.713], [4.443, 8.012, 16.655], [0.42, 2.59, 14.978], [9.719, 5.346, 20.529], [2.767, 5.45, 18.415], [1.28, 4.174, 17.906], [9.729, 9.338, 22.106], [9.73, 7.868, 20.721], [4.214, 4.169, 18.002], [7.966, 9.077, 18.634], [6.354, 8.951, 16.694], [0.981, 8.183, 22.542], [6.018, 6.508, 16.818], [4.691, 2.478, 17.037], [0.754, 2.438, 16.98], [7.972, 1.502, 21.004], [6.229, 9.335, 22.105], [7.979, 6.208, 18.652], [4.41, 9.284, 18.332], [6.224, 0.093, 20.523], [7.967, 5.378, 22.482], [7.976, 6.753, 21.009], [4.473, 0.126, 22.478], [2.717, 2.614, 20.725], [9.725, 0.093, 20.518], [2.713, 5.342, 20.527], [2.496, 9.284, 16.716], [2.75, 1.702, 16.895], [4.46, 6.563, 18.942], [6.576, 3.516, 17.787], [0.97, 5.375, 22.487], [2.728, 9.336, 22.11], [7.963, 1.147, 18.871], [9.718, 2.62, 20.716], [3.232, 4.506, 13.328], [4.09, 8.163, 14.725], [9.457, 4.681, 10.107], [3.005, 2.552, 12.019], [9.481, -0.042, 14.405], [4.753, 1.395, 11.076]]}, "run_times": ["melt and quench of 2 cells with the learned potential PET-MAD, 64 runs (150 atoms): 1,851 to 4,333 s each on 4 vCPUs (AMD EPYC, Intel Xeon).", "r²SCAN relaxation, 127 runs (150 atoms): 107 to 1,980 s each on 16 vCPUs (AMD EPYC, Intel Xeon).", "HSE06 single point, 4 runs (150 atoms): 478 to 861 s each on 16 vCPUs (AMD EPYC, Intel Xeon)."]}